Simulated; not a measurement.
{"formula": "YZrSi2", "space_group": "Pmc2_1", "property": "optical response and colour of a metal", "method": {"name": "r²SCAN", "program": "dft", "known_error": "In our tests on 21 metals, its reflectance near 633 nm missed the measured one by 4 percentage points in the median, but by 19 to 28 in copper, TiN and AuAl₂, and in an earlier test by 38 in VN."}, "notes": ["The spectrum is that of independent particles, without local fields or spin–orbit coupling. The free electrons' damping isn't calculated, but taken as 0.1 eV. The transitions between bands are smeared by 0.1 eV, and their lifetimes, which would smooth peaks and dips, are left out.", "A reflectance is a flat surface's at normal incidence, and the colour is that of its mirror reflection in daylight. They and ε are means over polarisations. The film is free-standing and has that mean ε, and the sunlight is AM1.5G. The sphere is far smaller than the wavelength, and a value for a range is a mean over photon energy. The dip is the lowest clear local minimum from 390 to 750 nm, and its place is only rough.", "The lowest plasmon is taken as the first energy at which ε₁ rises through zero with an ε₂ under 2, or under 5 if that zero is sharp. The strongest peak of energy loss can lie far higher. Over 8 eV ε₁ often grazes zero, so the plasmon can be many eV wide, and another zero could have counted. Its energy hasn't been tested against measurement."], "structure": {"cell": {"a": 3.783, "b": 5.532, "c": 7.47}, "sites": [["Y", "2a", 0, 0.1285, 0], ["Zr", "2b", 0.5, 0.373, 0.3577], ["Si", "2a", 0, 0.3901, 0.6373], ["Si", "2b", 0.5, 0.1283, 0.7141]], "relaxed_in": "r²SCAN", "starting_structure": "a calculated one from the Alexandria database"}, "values": {"unscreened_plasma_energy_of_free_electrons_eV": 3.13, "least_unscreened_plasma_energy_over_polarisations_eV": 2.34, "polarisation_of_plasmon_and_onset": "along a", "lowest_plasmon_eV": 16.45, "interband_onset_eV": null, "reflectance_percent": {"450 nm": 44, "550 nm": 44, "633 nm": 47, "650 nm": 48}, "permittivity_at_633_nm": {"ε1": 4.7, "ε2": 16}, "dip_in_reflectance": {"wavelength_nm": 540, "reflectance_percent": 44}, "interband_ε2": {"0.5 eV": 47, "0.75 eV": 29, "1 eV": 25, "1.25 eV": 22, "1.5 eV": 18, "2 eV": 15, "3 eV": 15, "5 eV": 10}, "colour_CIELAB": {"L*": 73, "a*": 2, "b*": 0, "C*": 2}, "sunlight_absorbed_by_an_opaque_piece_percent": 49, "daylight_through_a_10_nm_film_percent": 29, "width_of_hyperbolic_range_eV": 0.0, "absorption_of_a_small_sphere_in_water_um2_per_um3": {"400 to 700 nm": 13, "700 to 1350 nm": 5.6}, "mean_interband_ε2_from_800_to_2500_nm": 27}, "ground_state": {"method": "r²SCAN", "program": "dft", "energy_above_hull_meV_per_atom": 70, "magnetic_order": "none"}, "notes_on_the_results": {"notes": ["The free electrons' plasma energy is 3.13 eV (4.3 along a, 2.3 along b and 2.4 along c). The plasmon is given for light polarised along a, where the crystal conducts best. That polarisation's ε₁ first rises through zero at 1.99 eV, but with an ε₂ of 11 that is too damped to count as a plasmon. The lowest zero that is sharp, or has little loss, is the plasmon at 16.45 eV.", "For light polarised along a, the ε₂ of the transitions between bands is already over 1 at 0.3 eV, the lowest energy that is looked at, so no onset is given. A clear window, in which it stays under 1 just above the plasmon, is looked for only where the plasmon lies under 5 eV.", "At 633 nm, by axis, ε is −0.56 + 11i along a, 5.2 + 18i along b and 9.5 + 18i along c. Depending on the polarisation, it reflects 46% along a, 48% along b and 47% along c, a contrast of 3 points by the unrounded values.", "The absorption of a small sphere of it in water has no strong, clear peak between 0.5 and 5 eV, but rises to 47 μm² per μm³ by 5 eV. The sphere's plasmon needs ε₁ near −3.5 and a small ε₂.", "From 0.32 eV to 1.98 eV, ε₁ is negative for one polarisation and positive for another, and that is the widest of several such stretches. But to count as hyperbolic it has to be larger in size than ε₂ in both, and no such range is 0.05 eV wide. Within that stretch it comes nearest at 0.85 eV, where ε is −19 + 37i along a, 9.2 + 28i along b and 11 + 20i along c."]}, "run_times": {"this_property": ["r²SCAN single point with independent-particle optics (8 atoms, 360 k-points, 90-point k-mesh for the optics, 98 bands, k·p interpolation between the k-points): 96 s on 4 vCPUs (Intel Xeon)."]}}